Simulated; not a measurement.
{"formula": "La2Cu3Al5", "space_group": "Ibam", "property": "orbital make-up of the electronic states", "method": {"name": "r²SCAN, with Löwdin's projections of the states", "program": "our DFT code", "known_error": "In our tests on 61 crystals, our DFT code and VASP agreed within 0.05 eV on a centre and 1 point on a share nine times in ten, but another choice of orbitals often changes a share by 10 to 60% of itself, and typically moves a centre by 0.1 eV, or by 0.3 for an early metal's d and 0.7 for a metal's p."}, "notes": ["Our DFT code projects the states on free atoms' orbitals, made orthogonal by Löwdin's method, and our own script averages over energy, so counts and shares are approximate.", "A shell's centre is the mean energy of the middle 80% of its filled states, over all its element's atoms, and its marks are the means around their 10% and 90% points. Its count includes its share of the bonds, so a formally empty shell has one too.", "Energies are from the Fermi level, and states are counted down to −12 eV, or −17 for La 5d and Al 3p. A shell may have gaps between its marks, so its centre is a mean and needn't be a level. Weight in a distant band can pull a mark far out, and the centre too.", "Densities of states are of both spins, and are converged to about 5%, except beside narrow peaks and in dips. Those at the Fermi level are averaged over about 0.1 eV, so beside a steep edge they take in its tail.", "The rest of the states lies in shells that aren't named, such as most elements' outer s, or in no orbital, as between the atoms. Most metals' empty p shells aren't projected on, so their neighbours' counts and shares take in part of that weight.", "The d shell of La is wide enough to take in part of the neighbours' states, so its weight in the filled states and at the Fermi level can be too high.", "The f shell of La is empty in the free atom, so its count is mixed in from other states, and its weight in the filled states and at the Fermi level depends much on the projection."], "values": {"filled_shells": {"La 5d": {"electrons_per_atom": 2.3, "centre_eV": -1.99, "lower_mark_eV": -5.7, "upper_mark_eV": -0.2}, "La 4f": {"electrons_per_atom": 0.1, "centre_eV": -1.65, "lower_mark_eV": -4.2, "upper_mark_eV": -0.2}, "Cu 3d": {"electrons_per_atom": 9.7, "centre_eV": -3.34, "lower_mark_eV": -3.9, "upper_mark_eV": -2.6}, "Al 3p": {"electrons_per_atom": 2.3, "centre_eV": -2.65, "lower_mark_eV": -7.2, "upper_mark_eV": -0.5}}, "states_at_the_fermi_level_per_eV_per_atom": 0.44, "mean_states_per_eV_per_atom_in_ranges_from_the_fermi_level": {"−1.5 to 0 eV": 0.6, "−0.3 to 0 eV": 0.51, "0 to 0.3 eV": 0.39, "0 to 1.5 eV": 0.29}, "shares_at_the_fermi_level_percent": {"La 5d": 41, "Al 3p": 38, "Cu 3d": 8, "La 4f": 3, "the rest": 11}, "states_at_the_fermi_level_per_eV_per_atom_of_its_element": {"La 5d": 0.9, "La 4f": 0.066, "Cu 3d": 0.11, "Al 3p": 0.33}}, "structure": {"cell": {"a": 10.473, "b": 12.108, "c": 6.057}, "sites": [["La", "8j", 0.2508, 0.3719, 0], ["Cu", "4a", 0, 0, 0.25], ["Cu", "8j", 0.1288, 0.6231, 0], ["Al", "4b", 0.5, 0, 0.25], ["Al", "8g", 0, 0.2571, 0.25], ["Al", "8j", 0.1338, 0.1149, 0]], "relaxed_in": "r²SCAN", "starting_structure": "a calculated one from the Alexandria database"}, "ground_state": {"method": "r²SCAN", "program": "our DFT code", "energy_above_hull_meV_per_atom": 20, "magnetic_order": "none"}, "notes_on_the_results": {"notes": ["Within 1.5 eV of the Fermi level the density of states, per eV and atom and averaged over about 0.1 eV, is highest (0.75) at −0.70 eV. Within 1.5 eV of the Fermi level it is lowest (0.21) at +0.85 eV."]}, "run_times": {"this_property": ["Our DFT code, r²SCAN single point with density of states (20 atoms, 7×7×7 k-mesh, 13×13×13 k-mesh for the density of states): 2.0 min on 16 vCPUs (AMD EPYC)."]}}